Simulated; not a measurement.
{"formula": "Eu3NbO6", "space_group": "P2_1/c", "property": "vacancy", "of": {"defect": "Eu vacancy", "site": ["Eu", "2a", 0, 0, 0], "charge": 0}, "method": {"name": "r²SCAN supercell, relaxed in a fixed cell", "program": "dft", "known_error": "In 25 pure metals the vacancy's energy was 0.3 eV from the measured one on average and up to 1.1 eV off, and five vacancies other than O's in compounds with a gap were 0.2 to 1.1 eV too low; no alloy or metallic compound was checked, and of magnetic compounds only two oxides, whose O vacancies were 0.3 and 0.9 eV too high."}, "notes": ["It is in a ferromagnetic supercell of 80 atoms that repeats every 11.5 Å.", "Without a U, a semilocal functional misjudges the 4f shell of Eu. So a vacancy that changes the number of 4f electrons may be 1 eV or more off, and in an oxide one that adds to them is probably too cheap.", "In the compound the chemical potential of Eu is at most its element's, and wherever it is lower, the vacancy costs less by as much.", "This functional tends to spread holes that may really be localised, with a distortion and a deep level, and no starting structure was made to localise a single one.", "Only the neutral defect was calculated, though in a crystal with a gap a charged one may cost less.", "An element's sites are numbered in the order in which the structure lists them.", "The remaining notes are on the crystal's structure and ground state.", "r²SCAN can make the volume of a compound of divalent Eu 5% too small.", "r²SCAN puts europium's filled 4f states too high, so the real gap may be much wider than r²SCAN's.", "r²SCAN can choose the wrong magnetic order, or give one to a crystal that really has none."], "caution": "The crystal's structure or ground state is in some doubt; see the notes after the results.", "structure": {"cell": {"a": 5.75, "b": 6.009, "c": 10.078, "beta": 124.76}, "sites": [["Eu", "2a", 0, 0, 0], ["Eu", "4e", 0.2633, 0.0567, 0.7456], ["Nb", "2d", 0.5, 0, 0.5], ["O", "4e", 0.1573, 0.0508, 0.274], ["O", "4e", 0.2732, 0.6786, 0.0546], ["O", "4e", 0.3983, 0.2233, 0.07]], "relaxed_in": "r²SCAN", "starting_structure": "a calculated one from the Materials Project"}, "values": {"formation_energy_with_its_atom_put_in_its_element_eV": 3.69, "the_same_with_no_atom_moved_eV": 6.06, "element_as": "distorted bcc Eu (space group Cmme, antiferromagnetic in r²SCAN)", "change_of_net_moment_muB": -9.0}, "ground_state": {"method": "r²SCAN", "program": "dft", "energy_above_hull_meV_per_atom": 0, "magnetic_order": "ferromagnetic", "kind_of_order_is_decided_in_this_method": false}, "notes_on_the_results": {"notes": ["Of the sites that DFT relaxed, the cheapest is Eu1.", "Relaxing moves the nearest atoms: 6 O by 0.10 Å outwards on average. The distances that shorten by 0.4 Å or more, to under 3.6 Å, are 2 Eu–O from 2.93 to 2.53 Å.", "The crystal's gap in r²SCAN is 0.06 eV, and the vacancy leaves 2.0 electrons in it, about 0.0 eV above the valence band, and 7.9 holes in the valence band or near it. Electrons or holes crowd the band of so small a cell, and an estimate of that, 0.09 eV, has been taken off the energy. Even so, the vacancy's energy can lie 0.5 eV from a lone one's.", "The vacancy is set against the supercell relaxed without it, which lies 0.04 eV under the undistorted crystal. A learned potential (PET-OMat) gave DFT its first guesses. It also pushed the atoms around this vacancy to look for other minima, and the lowest that it reached in that way led DFT to the same energy as another starting structure. From the undistorted crystal, DFT reached the same energy. Eight further starting structures for DFT had a new bond between two of the vacancy's anions. Those gave no clearly lower form. Also relaxed: Eu1 from a starting structure with bonded anions, 0.03 eV higher, but 0.08 eV lower without our estimates for crowded bands (its largest move is O's 0.84 Å, its shortest new contact is Eu–O at 2.48 Å and its highest filled level lies about 0.1 eV above the valence band); Eu2, 0.10 eV higher (its largest move is Eu's 0.82 Å, its shortest new contact is Eu–O at 2.51 Å and its highest filled level lies about 0.1 eV above the valence band); Eu1 from a starting structure with bonded anions, 4.45 eV higher (its largest move is O's 1.20 Å, its shortest new contact is O–O at 1.48 Å and its highest filled level lies about 0.1 eV above the valence band); Eu1 from a starting structure with bonded anions, 4.70 eV higher.", "The remaining notes are on the crystal's structure and ground state.", "Its Eu has a moment of about 6 μB, which marks it as trivalent, or nearly so. The real trivalent ion has no moment in its ground state, since its orbital moment, which is left out here, cancels its spin. r²SCAN also puts its one empty majority-spin 4f level at or just above the Fermi level, which closes any real gap or makes it far too narrow.", "The magnetic order is undecided, since the lowest states are too close to rank with confidence."]}, "run_times": {"this_property": ["The learned potential PET-OMat, relaxations of a supercell with a vacancy (79 atoms, 2 defect positions): 2.2 min on 16 vCPUs (AMD EPYC).", "r²SCAN relaxation in a fixed cell, 14 runs (16 k-points, spin-polarised): from 3.9 min (79 atoms, 6 steps) to 41 min (79 atoms, 28 steps) on 16 vCPUs, summing to 4.0 h.", "r²SCAN single point, 7 runs (spin-polarised): from 15 s (20 atoms, 64 k-points) to 26 min (80 atoms, 5×5×5 k-mesh) on 16 vCPUs, summing to 51 min.", "r²SCAN single point, 2 runs (79 atoms, 5×5×5 k-mesh, spin-polarised): 14 to 24 min each on 32 vCPUs (Intel Xeon).", "Together these used 99 vCPU-hours.", "Its runs, timed or not, include those on the perfect crystal, but not any shared ones behind its element's energy."]}}